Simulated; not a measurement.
{"material": "amorphous Al₀.₆Be₀.₄O₁.₃ on 4H-SiC", "family": "amorphous insulators on GaN and silicon carbide", "design": {"channel": "4H-SiC", "host": "Al", "guest": "Be", "share": 0.4, "nitrogen": 0}, "what": "band alignment of amorphous Al₀.₆Be₀.₄O₁.₃ on 4H-SiC(0001)", "method": "The line-up is the mean of 10 stacks in r²SCAN, and the insulator's edges are the median of 6 vibrating cells in dielectric-dependent PBE0. All were quenched with the learned potential PET-MAD. The channel's edges are HSE06's, with spin–orbit coupling. The code is our DFT code, but for the channel's lattice and spin–orbit shift and the permittivity, which are VASP's. The interfaces are abrupt, with no interlayer. A stack has a gap if r²SCAN gives it over 0.3 eV at its one k-point. The others are averaged in, and the barriers are unsound if they are the majority. The optical permittivity is from r²SCAN in VASP.", "check_against_measurements": {"summary": "Barriers for holes were compared with 18 photoemission values from three groups, mostly of simple oxides on GaN. A change of insulator within one group's values was 0.63 eV off, against 1.03 eV for predicting no change, but among the metal oxides alone it was hardly better than predicting no change. Barriers for electrons failed the same check (1.6 eV off, no better than no change), and oxynitrides, the interface's own dipole and the other properties are unchecked.", "properties": {"barrier for holes": {"bar": "missed, with an error in a change of 0.63 eV, where 0.5 was allowed and predicting no change gives 1.03", "least_change_taken_as_resolved": "0.65 eV"}}, "failed": {"barrier for electrons": "an error in a change of 1.63 eV, against a bar of 0.50 and 1.60 for predicting no change"}}, "known_limit": "Against 12 measured cases on GaN and SiC, ten of this method's conduction edges were within about 0.8 eV, as often high as low. MgO's was about 3 eV too low, and that of an oxide of Al and Ti 1.5 eV too high. So a change in the barrier for electrons between insulators was no better than predicting none.", "caveats": ["By our own rule, a cell is partly crystallised if its cations' strongest Bragg peak is over half a perfect crystal's. Glassy ones have 0.15 to 0.4 of it, and some lie between.", "The hybrid's gaps of these glasses can miss those of real films by about 2 eV either way. Silica's is 9.9 eV against a measured 8.9 (Afanas'ev and Stesmans, 2000), and MgO's barriers on GaN are 2.3 eV for holes and 0.1 for electrons, against a measured 1.2 and 2.8 (Supardan and colleagues, 2019)."], "against_photoemission": "This very pair wasn't compared. In the check's Al₂O₃ on 4H-SiC, the insulator's conduction edge over the channel's valence edge is 0.82 eV below one group's measured value, and the barrier for holes is 0.71 eV above one group's measured value. This design may miss by another amount.", "percent_of_stacks_with_a_gap": 100.0, "channel_gap_ev": 3.137, "values": {"electron_barrier_ev": 1.358, "hole_barrier_ev": 3.153, "insulator_gap_ev": 7.649, "density_g_cm3": 2.639, "optical_permittivity": 2.576}, "standard_errors_of_sampling": {"electron_barrier_ev": 0.145, "hole_barrier_ev": 0.161, "insulator_gap_ev": 0.126, "density_g_cm3": 0.041, "optical_permittivity": 0.028}, "partly_crystallised_but_counted_with_the_rest": {"stacks": "0 of 10", "cells_of_the_glass": "0 of 6"}, "definitions": "The barrier for holes is the channel's valence edge less the insulator's, and that for electrons is the insulator's conduction edge less the channel's. By our own rule, the glass's valence edge passes over one filled level for every 20 anions, which in oxides usually puts it 0.2 to 0.7 eV under the highest, and with nitrogen can put it further. Its conduction edge passes over up to as many empty levels that are spread over fewer than ten atoms.", "run_times": ["r²SCAN and HSE06 on the channel's crystal in our DFT code (8 atoms): 8 s on 16 vCPUs (Intel Xeon).", "melt, quench and vibrations of the glass with PET-MAD, 6 runs (131 atoms): 3,506 to 3,653 s each on 4 vCPUs (AMD EPYC).", "r²SCAN relaxation of the glass in our DFT code, 6 runs (131 atoms): 141 to 347 s each on 16 vCPUs (AMD EPYC, Intel Xeon).", "levels of the glass in our DFT code, once with HSE06 and twice with dielectric-dependent PBE0, 6 runs (131 atoms): 194 to 247 s each on 16 vCPUs (AMD EPYC, Intel Xeon).", "melt and quench of the insulator on the channel with PET-MAD, 10 runs (302 atoms): 880 to 2,530 s each on 16 vCPUs (AMD EPYC, Intel Xeon).", "r²SCAN relaxation of the stack in our DFT code, 10 runs (398 atoms): 113 to 286 s each on 16 vCPUs (AMD EPYC, Intel Xeon)."]}